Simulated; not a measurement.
{"subject": "A step of wet etching: the Si–N bond of Si(NH₂)₂F–N(SiH₃)₂, attacked in water by water, with 3 further water molecules", "context": "The cluster is a free molecule that stands for one site of silicon nitride, with no lattice to hold it. The etchant is met in rinses and every aqueous bath. Clusters and etchants are crossed systematically, so this needn't be a workable etch, and one step's rate isn't a film's etch rate.", "cluster_smiles": "N[Si:1](N)(F)[N:2]([SiH3])[SiH3]", "etchant_smiles": "[OH2:3]", "numbered_atoms": "1 is the centre, 2 leaves it, and 3 or an atom like it attacks. Protons on N, O, S and halogens are free to move, so the names are of the starting forms.", "total_charge": 0, "method": {"search": "A learned potential (OrbMol-v2), with a correction for the solvent that we fitted to DFT, searched at random for the complexes, intermediates and saddles, with protons passing directly or by way of the other molecules. It kept only paths on which the named etchant breaks the named bond, though a water may bind the centre too, and which leave the cluster's other bonds whole. So an attack by another of the molecules, on another bond or on a capping group may be faster. Most of that search ran on a quicker network that we taught to copy the potential, which then refined the lowest. All structures are closed shells, so no path by way of radicals, or of the solid's own electrons and holes, was searched.", "structures_and_vibrations": "B3LYP-D4 in PySCF, in a C-PCM continuum of water with SMD's radii (but at least 2 Å for metals), then converged the lowest candidates, followed each saddle downhill to both its ends by relaxations in short steps, and gave the vibrations, by differences of its forces. Its basis is def2-SVP on H to F, and def2-TZVP on heavier atoms without the main groups' f functions, with diffuse functions on N, chalcogens and halogens. Every structure, vibration and energy here is from DFT or beyond. ", "energies": "Final energies are single points by PySCF, in the def2-TZVPD basis with density fitting, in SMD's continuum of water at 25 °C, with SMD18's radii for Br and I and at least 2 Å for each metal. Elements past Kr have def2's scalar-relativistic core potentials, and there is no other relativity, no spin–orbit coupling and no counterpoise correction. The second continuum is C-PCM, with 1.2 times the van der Waals radii (1.32 Å for H, and at least 2.4 Å for metals) and no surface tensions. The values in a vacuum are on the same structures. There most ions with two or more negative charges don't bind their last electrons, which only the basis holds in. CCSD(T) is a composite estimate of its basis limit in a vacuum, with ωB97M-V's solvation energy added: Hartree–Fock in quadruple zeta, MP2's correlation extrapolated from triple and quadruple zeta (both by PySCF), and Psi4's DLPNO-CCSD(T) less its local MP2 in triple zeta, with its normal cut-offs, but for a tight one on pairs and looser ones on triples. The bases are jun-cc-pV(n+d)Z for H, B to F and Al to Cl, cc-pwCVnZ for the d block, and aug-cc-pwCVnZ less its highest diffuse shell for the heavier p block, with core potentials from Cu on. The d block's outer cores and the heavier p block's d shells are correlated, and other cores are frozen. On 14 small reactions of ours, the local approximation was 0.014 eV (0.6% of their mean size) from canonical CCSD(T) on average, and at most 0.04 eV (3%), and bound every complex a little too weakly.", "charges_and_bond_orders": "Charges, Wiberg's bond orders (both in intrinsic atomic orbitals) and frontier levels are ωB97M-V's in SMD. Atoms are numbered by their lines in that point's own structure, and angles are in degrees.", "free_energies": "A free energy adds to each method's energy the zero-point and thermal terms of a rigid rotor and harmonic oscillator, with Grimme's free-rotor entropy for soft modes, at 1 mol/L. Each state is the lowest arrangement that was found for it, with no symmetry number or entropy of conformers, so values are for one bond. Changes of conformer and of hydrogen bonds, the moves of protons away from an intermediate's centre or within the reactants' and products' complexes, and a metal's uptake of water are all taken to be fast.", "barriers_and_rates": "The barrier is the largest rise in free energy along the path, from the separate reactants, their complex, or any intermediate that is reached before that rise's top. B3LYP-D4, with estimated thermal terms, judges which minima off the path are so reached. But where such a minimum seemed deep enough to raise the barrier, and its way in lay within about 30 kJ/mol of that top, ωB97M-V at 25 °C settles it for all methods. Every method's barrier is along the path that is lowest by ωB97M-V, which needn't be its own lowest. Rates are Eyring's, with no tunnelling or recrossing. The continuum is that of pure water at 25 °C at every temperature, which is a rough stand-in for a hot or concentrated bath, and its own entropy is counted in the energy. Bringing molecules together costs a gas's entropy here, so a barrier from the separate reactants probably grows too fast with temperature, by roughly 15 kJ/mol in 100 K, and these rates give no reliable activation energy."}, "known_errors": "These calculations missed their check against measurements, in every method. On 31 measured rates of molecules in water, ωB97M-V's barriers are 13 kJ/mol (17%) off on average, which is over a hundredfold in rate. It orders 49 of 53 clearly different pairs of molecules' rates rightly, but its differences are about as far off as the measured ones are large. Against 19 etch rates of Si, Ge and their compounds, each taken as one site's barrier, it's 27 kJ/mol (30%) off, and orders only 16 of 21 clear pairs rightly, so it doesn't predict selectivities. Its 22 activation energies are 30 kJ/mol (51%) too low on average. No molecule tested an oxidation, fluoride's attack on Si, or any bond of Si or Ge but Si–O, and nothing tested HfO₂, ZrO₂, a low-k film or any III–V compound but AlN. For Si–N bonds, ωB97M-V's barriers are 38 kJ/mol (40%) too low on average against six etch rates of silicon nitride, and they wrongly make it faster than silica in dilute HF. In our own tests, three new searches in place of the one, with an earlier and less thorough way of following them up, moved 102 barriers by 4 kJ/mol (6%) on average, 13 of them by over 10, and by at most 26. Converging and vibrating the structures again in a triple-zeta basis on every atom moved 21 smaller cases' barriers by 1.2 kJ/mol (1.4%) on average, and by at most 4. The forces leave out the grid's response. Adding it, on a finer grid, moved 34 structures' free energies by 0.3 kJ/mol on average (0.4% of a typical barrier), and by at most 3.", "separate_reactants": {"about": "The zero of every level is the cluster alone at 1 mol/L, and the etchant together with its waters at 13.8 mol/L, which is pure water's 55.3 shared among such clusters, each in the continuum.", "cluster": {"centre": "Si2", "centre's_charge": 1.84, "centre's_neighbours": [{"atoms": "Si2–N5", "group": "N(Si)(Si), which leaves", "length_ang": 1.726, "bond_order": 0.73, "charge": -1.35, "hydrogen_bonds_accepted": 0}, {"atoms": "Si2–N1", "group": "NH₂", "length_ang": 1.691, "bond_order": 0.86, "charge": -1.05, "hydrogen_bonds_accepted": 0, "angle_from_the_leaving_atom": 110}, {"atoms": "Si2–N3", "group": "NH₂", "length_ang": 1.693, "bond_order": 0.84, "charge": -1.05, "hydrogen_bonds_accepted": 0, "angle_from_the_leaving_atom": 114}, {"atoms": "Si2–F4", "group": "F", "length_ang": 1.635, "bond_order": 0.59, "charge": -0.6, "hydrogen_bonds_accepted": 0, "angle_from_the_leaving_atom": 105}], "highest_filled_eV": -9.844, "lowest_empty_eV": 0.848}, "etchant_with_its_waters": {"molecules": "4 H₂O", "highest_filled_eV": -11.552}}, "mechanism": "associative: the centre takes a new group, and the bond breaks afterwards", "lowest_path_found": [{"point": "the reactants' complex", "molecules": "Si₃H₁₀N₃F + 4 H₂O", "free_energy_at_25_C_kJ_per_mol": {"ωB97M-V": 21.4, "PBE0-D3(BJ)": 15.4, "r²SCAN-D4": 16.4, "LC-ωPBE-D3(BJ)": 21.2, "ωB97M-V in C-PCM": 27.2}, "energy_without_thermal_terms_by_ωB97M-V_kJ_per_mol": -30.9, "centre": "Si2", "centre's_charge": 1.85, "centre's_neighbours": [{"atoms": "Si2–N5", "group": "N(Si)(Si), which leaves", "length_ang": 1.72, "bond_order": 0.75, "charge": -1.34, "hydrogen_bonds_accepted": 0}, {"atoms": "Si2–N1", "group": "NH₂", "length_ang": 1.71, "bond_order": 0.8, "charge": -1.02, "hydrogen_bonds_accepted": 1, "angle_from_the_leaving_atom": 120}, {"atoms": "Si2–N3", "group": "NH₂", "length_ang": 1.703, "bond_order": 0.83, "charge": -1.02, "hydrogen_bonds_accepted": 1, "angle_from_the_leaving_atom": 110}, {"atoms": "Si2–F4", "group": "F", "length_ang": 1.63, "bond_order": 0.6, "charge": -0.58, "hydrogen_bonds_accepted": 0, "angle_from_the_leaving_atom": 103}]}, {"point": "saddle 1", "what": "Between the two ends of its descents, Si2–O8 forms.", "unstable_mode_per_cm": "67i", "that_mode_mostly_changes": ["Si2–O8"], "free_energy_at_25_C_kJ_per_mol": {"ωB97M-V": 44.9, "PBE0-D3(BJ)": 44.4, "r²SCAN-D4": 40.6, "LC-ωPBE-D3(BJ)": 47.8, "ωB97M-V in C-PCM": 48.6}, "energy_without_thermal_terms_by_ωB97M-V_kJ_per_mol": -19.3, "note": "By ωB97M-V, with the thermal terms, it lies under a neighbouring minimum, and so is no barrier from that side.", "centre": "Si2", "centre's_charge": 1.82, "centre's_neighbours": [{"atoms": "Si2–N5", "group": "N(Si)(Si), which leaves", "length_ang": 1.734, "bond_order": 0.73, "charge": -1.34, "hydrogen_bonds_accepted": 0}, {"atoms": "Si2–N1", "group": "NH₂", "length_ang": 1.731, "bond_order": 0.77, "charge": -1.0, "hydrogen_bonds_accepted": 1, "angle_from_the_leaving_atom": 117}, {"atoms": "Si2–N3", "group": "NH₂", "length_ang": 1.724, "bond_order": 0.79, "charge": -1.0, "hydrogen_bonds_accepted": 1, "angle_from_the_leaving_atom": 117}, {"atoms": "Si2–F4", "group": "F", "length_ang": 1.657, "bond_order": 0.56, "charge": -0.61, "hydrogen_bonds_accepted": 0, "angle_from_the_leaving_atom": 101}, {"atoms": "Si2–O8", "group": "OH₂", "length_ang": 2.444, "bond_order": 0.15, "charge": -0.75, "hydrogen_bonds_accepted": 0, "angle_from_the_leaving_atom": 83}]}, {"point": "intermediate 1", "what": "an adduct", "molecules": "Si₃H₁₂N₃OF + 3 H₂O", "free_energy_at_25_C_kJ_per_mol": {"ωB97M-V": 45.8, "PBE0-D3(BJ)": 44.3, "r²SCAN-D4": 39.0, "LC-ωPBE-D3(BJ)": 46.7, "ωB97M-V in C-PCM": 50.9}, "energy_without_thermal_terms_by_ωB97M-V_kJ_per_mol": -22.3, "centre": "Si2", "centre's_charge": 1.79, "centre's_neighbours": [{"atoms": "Si2–N5", "group": "N(Si)(Si), which leaves", "length_ang": 1.749, "bond_order": 0.71, "charge": -1.33, "hydrogen_bonds_accepted": 0}, {"atoms": "Si2–N1", "group": "NH₂", "length_ang": 1.738, "bond_order": 0.77, "charge": -1.0, "hydrogen_bonds_accepted": 1, "angle_from_the_leaving_atom": 119}, {"atoms": "Si2–N3", "group": "NH₂", "length_ang": 1.738, "bond_order": 0.77, "charge": -1.0, "hydrogen_bonds_accepted": 1, "angle_from_the_leaving_atom": 118}, {"atoms": "Si2–F4", "group": "F", "length_ang": 1.69, "bond_order": 0.51, "charge": -0.63, "hydrogen_bonds_accepted": 0, "angle_from_the_leaving_atom": 97}, {"atoms": "Si2–O11", "group": "OH₂", "length_ang": 2.107, "bond_order": 0.28, "charge": -0.71, "hydrogen_bonds_accepted": 0, "angle_from_the_leaving_atom": 87}]}, {"point": "saddle 2", "what": "Between the two ends of its descents, H23 moves from O8 to O11, H27 moves from O10 to N3 and H29 moves from O11 to O10.", "unstable_mode_per_cm": "419i", "that_mode_mostly_changes": ["O10–H29", "O11–H29"], "free_energy_at_25_C_kJ_per_mol": {"ωB97M-V": 67.0, "PBE0-D3(BJ)": 55.6, "r²SCAN-D4": 45.3, "LC-ωPBE-D3(BJ)": 62.4, "ωB97M-V in C-PCM": 73.2}, "energy_without_thermal_terms_by_ωB97M-V_kJ_per_mol": 0.8, "centre": "Si2", "centre's_charge": 1.78, "centre's_neighbours": [{"atoms": "Si2–N5", "group": "N(Si)(Si), which leaves", "length_ang": 1.772, "bond_order": 0.68, "charge": -1.32, "hydrogen_bonds_accepted": 0}, {"atoms": "Si2–N1", "group": "NH₂", "length_ang": 1.76, "bond_order": 0.74, "charge": -0.99, "hydrogen_bonds_accepted": 1, "angle_from_the_leaving_atom": 120}, {"atoms": "Si2–N3", "group": "NH₂", "length_ang": 1.765, "bond_order": 0.72, "charge": -0.99, "hydrogen_bonds_accepted": 1, "angle_from_the_leaving_atom": 119}, {"atoms": "Si2–F4", "group": "F", "length_ang": 1.753, "bond_order": 0.45, "charge": -0.65, "hydrogen_bonds_accepted": 0, "angle_from_the_leaving_atom": 91}, {"atoms": "Si2–O8", "group": "OH", "length_ang": 1.827, "bond_order": 0.48, "charge": -0.84, "hydrogen_bonds_accepted": 1, "angle_from_the_leaving_atom": 93}], "other_changing_bonds": [{"atoms": "O8–H23", "length_ang": 1.43, "bond_order": 0.25}, {"atoms": "O10–H29", "length_ang": 1.31, "bond_order": 0.34}, {"atoms": "O11–H23", "length_ang": 1.067, "bond_order": 0.59}, {"atoms": "O11–H29", "length_ang": 1.132, "bond_order": 0.5}]}, {"point": "intermediate 2", "what": "an adduct", "molecules": "Si₃H₁₂N₃OF + 3 H₂O", "free_energy_at_25_C_kJ_per_mol": {"ωB97M-V": -12.3, "PBE0-D3(BJ)": -12.4, "r²SCAN-D4": -17.1, "LC-ωPBE-D3(BJ)": -15.0, "ωB97M-V in C-PCM": -2.5}, "energy_without_thermal_terms_by_ωB97M-V_kJ_per_mol": -78.9, "centre": "Si2", "centre's_charge": 1.8, "centre's_neighbours": [{"atoms": "Si2–N5", "group": "N(Si)(Si), which leaves", "length_ang": 1.756, "bond_order": 0.68, "charge": -1.34, "hydrogen_bonds_accepted": 0}, {"atoms": "Si2–N1", "group": "NH₂", "length_ang": 1.732, "bond_order": 0.79, "charge": -1.0, "hydrogen_bonds_accepted": 1, "angle_from_the_leaving_atom": 120}, {"atoms": "Si2–N3", "group": "NH₃", "length_ang": 2.003, "bond_order": 0.41, "charge": -0.76, "hydrogen_bonds_accepted": 0, "angle_from_the_leaving_atom": 92}, {"atoms": "Si2–F4", "group": "F", "length_ang": 1.73, "bond_order": 0.48, "charge": -0.62, "hydrogen_bonds_accepted": 1, "angle_from_the_leaving_atom": 96}, {"atoms": "Si2–O9", "group": "OH", "length_ang": 1.68, "bond_order": 0.7, "charge": -0.87, "hydrogen_bonds_accepted": 1, "angle_from_the_leaving_atom": 114}]}, {"point": "saddle 3", "what": "Between the two ends of its descents, H13 moves from O8 to N1.", "unstable_mode_per_cm": "1008i", "that_mode_mostly_changes": ["O8–H13", "N1–H13"], "free_energy_at_25_C_kJ_per_mol": {"ωB97M-V": 29.0, "PBE0-D3(BJ)": 18.5, "r²SCAN-D4": 8.7, "LC-ωPBE-D3(BJ)": 21.7, "ωB97M-V in C-PCM": 34.9}, "energy_without_thermal_terms_by_ωB97M-V_kJ_per_mol": -28.9, "centre": "Si2", "centre's_charge": 1.83, "centre's_neighbours": [{"atoms": "Si2–N5", "group": "N(Si)(Si), which leaves", "length_ang": 1.754, "bond_order": 0.67, "charge": -1.34, "hydrogen_bonds_accepted": 0}, {"atoms": "Si2–N1", "group": "NH₂", "length_ang": 1.85, "bond_order": 0.58, "charge": -0.88, "hydrogen_bonds_accepted": 1, "angle_from_the_leaving_atom": 99}, {"atoms": "Si2–N3", "group": "NH₃", "length_ang": 1.999, "bond_order": 0.42, "charge": -0.75, "hydrogen_bonds_accepted": 0, "angle_from_the_leaving_atom": 91}, {"atoms": "Si2–F4", "group": "F", "length_ang": 1.661, "bond_order": 0.56, "charge": -0.59, "hydrogen_bonds_accepted": 1, "angle_from_the_leaving_atom": 113}, {"atoms": "Si2–O9", "group": "OH", "length_ang": 1.65, "bond_order": 0.77, "charge": -0.92, "hydrogen_bonds_accepted": 0, "angle_from_the_leaving_atom": 116}], "other_changing_bonds": [{"atoms": "N1–H13", "length_ang": 1.285, "bond_order": 0.45}, {"atoms": "O8–H13", "length_ang": 1.232, "bond_order": 0.42}]}, {"point": "intermediate 3", "what": "an adduct", "molecules": "Si₃H₁₃N₃OF⁺ + OH⁻ + 2 H₂O", "free_energy_at_25_C_kJ_per_mol": {"ωB97M-V": 26.1, "PBE0-D3(BJ)": 17.9, "r²SCAN-D4": 8.7, "LC-ωPBE-D3(BJ)": 18.4, "ωB97M-V in C-PCM": 36.4}, "energy_without_thermal_terms_by_ωB97M-V_kJ_per_mol": -39.8, "centre": "Si2", "centre's_charge": 1.85, "centre's_neighbours": [{"atoms": "Si2–N5", "group": "N(Si)(Si), which leaves", "length_ang": 1.741, "bond_order": 0.69, "charge": -1.35, "hydrogen_bonds_accepted": 0}, {"atoms": "Si2–N1", "group": "NH₃", "length_ang": 1.922, "bond_order": 0.49, "charge": -0.78, "hydrogen_bonds_accepted": 0, "angle_from_the_leaving_atom": 95}, {"atoms": "Si2–N3", "group": "NH₃", "length_ang": 1.97, "bond_order": 0.44, "charge": -0.76, "hydrogen_bonds_accepted": 0, "angle_from_the_leaving_atom": 94}, {"atoms": "Si2–F4", "group": "F", "length_ang": 1.648, "bond_order": 0.58, "charge": -0.59, "hydrogen_bonds_accepted": 0, "angle_from_the_leaving_atom": 115}, {"atoms": "Si2–O9", "group": "OH", "length_ang": 1.635, "bond_order": 0.8, "charge": -0.93, "hydrogen_bonds_accepted": 0, "angle_from_the_leaving_atom": 118}]}, {"point": "saddle 4", "what": "Between the two ends of its descents, Si2–O10 forms and H25 moves from O10 to O8.", "unstable_mode_per_cm": "59i", "that_mode_mostly_changes": ["Si2–O10"], "free_energy_at_25_C_kJ_per_mol": {"ωB97M-V": 37.6, "PBE0-D3(BJ)": 35.1, "r²SCAN-D4": 22.6, "LC-ωPBE-D3(BJ)": 34.3, "ωB97M-V in C-PCM": 42.7}, "energy_without_thermal_terms_by_ωB97M-V_kJ_per_mol": -33.7, "centre": "Si2", "centre's_charge": 1.83, "centre's_neighbours": [{"atoms": "Si2–N5", "group": "N(Si)(Si), which leaves", "length_ang": 1.748, "bond_order": 0.69, "charge": -1.34, "hydrogen_bonds_accepted": 0}, {"atoms": "Si2–N1", "group": "NH₃", "length_ang": 1.909, "bond_order": 0.51, "charge": -0.78, "hydrogen_bonds_accepted": 0, "angle_from_the_leaving_atom": 100}, {"atoms": "Si2–N3", "group": "NH₃", "length_ang": 1.929, "bond_order": 0.47, "charge": -0.75, "hydrogen_bonds_accepted": 0, "angle_from_the_leaving_atom": 99}, {"atoms": "Si2–F4", "group": "F", "length_ang": 1.669, "bond_order": 0.55, "charge": -0.6, "hydrogen_bonds_accepted": 0, "angle_from_the_leaving_atom": 102}, {"atoms": "Si2–O9", "group": "OH", "length_ang": 1.659, "bond_order": 0.73, "charge": -0.93, "hydrogen_bonds_accepted": 0, "angle_from_the_leaving_atom": 107}, {"atoms": "Si2–O10", "group": "OH₂", "length_ang": 2.839, "bond_order": 0.08, "charge": -0.83, "hydrogen_bonds_accepted": 0, "angle_from_the_leaving_atom": 173}]}, {"point": "intermediate 4", "what": "an adduct", "molecules": "Si₃H₁₄N₃O₂F + 2 H₂O", "free_energy_at_25_C_kJ_per_mol": {"ωB97M-V": -45.6, "PBE0-D3(BJ)": -40.5, "r²SCAN-D4": -50.8, "LC-ωPBE-D3(BJ)": -49.1, "ωB97M-V in C-PCM": -38.2}, "energy_without_thermal_terms_by_ωB97M-V_kJ_per_mol": -123.1, "centre": "Si2", "centre's_charge": 1.79, "centre's_neighbours": [{"atoms": "Si2–N5", "group": "N(Si)(Si), which leaves", "length_ang": 1.835, "bond_order": 0.59, "charge": -1.32, "hydrogen_bonds_accepted": 0}, {"atoms": "Si2–N1", "group": "NH₃", "length_ang": 1.967, "bond_order": 0.43, "charge": -0.74, "hydrogen_bonds_accepted": 0, "angle_from_the_leaving_atom": 90}, {"atoms": "Si2–N3", "group": "NH₃", "length_ang": 1.976, "bond_order": 0.43, "charge": -0.75, "hydrogen_bonds_accepted": 0, "angle_from_the_leaving_atom": 90}, {"atoms": "Si2–F4", "group": "F", "length_ang": 1.728, "bond_order": 0.47, "charge": -0.63, "hydrogen_bonds_accepted": 0, "angle_from_the_leaving_atom": 90}, {"atoms": "Si2–O9", "group": "OH", "length_ang": 1.736, "bond_order": 0.57, "charge": -0.89, "hydrogen_bonds_accepted": 1, "angle_from_the_leaving_atom": 91}, {"atoms": "Si2–O10", "group": "OH", "length_ang": 1.764, "bond_order": 0.57, "charge": -0.9, "hydrogen_bonds_accepted": 1, "angle_from_the_leaving_atom": 179}]}, {"point": "saddle 5", "what": "Between the two ends of its descents, H29 moves from O11 to N5.", "unstable_mode_per_cm": "333i", "that_mode_mostly_changes": ["O11–H29", "N5–H29"], "free_energy_at_25_C_kJ_per_mol": {"ωB97M-V": 20.7, "PBE0-D3(BJ)": 19.5, "r²SCAN-D4": 4.1, "LC-ωPBE-D3(BJ)": 13.8, "ωB97M-V in C-PCM": 30.3}, "energy_without_thermal_terms_by_ωB97M-V_kJ_per_mol": -52.8, "note": "By ωB97M-V, with the thermal terms, it lies under a neighbouring minimum, and so is no barrier from that side.", "centre": "Si2", "centre's_charge": 1.79, "centre's_neighbours": [{"atoms": "Si2–N5", "group": "NH(Si)(Si), which leaves", "length_ang": 1.953, "bond_order": 0.48, "charge": -1.16, "hydrogen_bonds_accepted": 0}, {"atoms": "Si2–N1", "group": "NH₃", "length_ang": 1.983, "bond_order": 0.45, "charge": -0.77, "hydrogen_bonds_accepted": 0, "angle_from_the_leaving_atom": 89}, {"atoms": "Si2–N3", "group": "NH₃", "length_ang": 1.972, "bond_order": 0.44, "charge": -0.75, "hydrogen_bonds_accepted": 0, "angle_from_the_leaving_atom": 174}, {"atoms": "Si2–F4", "group": "F", "length_ang": 1.731, "bond_order": 0.47, "charge": -0.63, "hydrogen_bonds_accepted": 0, "angle_from_the_leaving_atom": 88}, {"atoms": "Si2–O9", "group": "OH", "length_ang": 1.725, "bond_order": 0.61, "charge": -0.93, "hydrogen_bonds_accepted": 0, "angle_from_the_leaving_atom": 93}, {"atoms": "Si2–O10", "group": "OH", "length_ang": 1.699, "bond_order": 0.65, "charge": -0.96, "hydrogen_bonds_accepted": 0, "angle_from_the_leaving_atom": 97}], "other_changing_bonds": [{"atoms": "N5–H29", "length_ang": 1.169, "bond_order": 0.56}, {"atoms": "O11–H29", "length_ang": 1.391, "bond_order": 0.28}]}, {"point": "intermediate 5", "what": "an adduct", "molecules": "Si₃H₁₅N₃O₂F⁺ + OH⁻ + H₂O", "free_energy_at_25_C_kJ_per_mol": {"ωB97M-V": 21.5, "PBE0-D3(BJ)": 21.7, "r²SCAN-D4": 8.2, "LC-ωPBE-D3(BJ)": 14.4, "ωB97M-V in C-PCM": 31.8}, "energy_without_thermal_terms_by_ωB97M-V_kJ_per_mol": -56.1, "centre": "Si2", "centre's_charge": 1.8, "centre's_neighbours": [{"atoms": "Si2–N5", "group": "NH(Si)(Si), which leaves", "length_ang": 1.972, "bond_order": 0.46, "charge": -1.13, "hydrogen_bonds_accepted": 0}, {"atoms": "Si2–N1", "group": "NH₃", "length_ang": 1.975, "bond_order": 0.44, "charge": -0.76, "hydrogen_bonds_accepted": 0, "angle_from_the_leaving_atom": 172}, {"atoms": "Si2–N3", "group": "NH₃", "length_ang": 1.941, "bond_order": 0.48, "charge": -0.77, "hydrogen_bonds_accepted": 0, "angle_from_the_leaving_atom": 89}, {"atoms": "Si2–F4", "group": "F", "length_ang": 1.718, "bond_order": 0.48, "charge": -0.62, "hydrogen_bonds_accepted": 0, "angle_from_the_leaving_atom": 88}, {"atoms": "Si2–O9", "group": "OH", "length_ang": 1.72, "bond_order": 0.62, "charge": -0.93, "hydrogen_bonds_accepted": 0, "angle_from_the_leaving_atom": 92}, {"atoms": "Si2–O10", "group": "OH", "length_ang": 1.721, "bond_order": 0.6, "charge": -0.91, "hydrogen_bonds_accepted": 1, "angle_from_the_leaving_atom": 95}]}, {"point": "saddle 6", "what": "Between the two ends of its descents, H12 moves from N1 to O8.", "unstable_mode_per_cm": "1008i", "that_mode_mostly_changes": ["O8–H12", "N1–H12"], "free_energy_at_25_C_kJ_per_mol": {"ωB97M-V": 27.3, "PBE0-D3(BJ)": 26.6, "r²SCAN-D4": 12.4, "LC-ωPBE-D3(BJ)": 20.3, "ωB97M-V in C-PCM": 35.1}, "energy_without_thermal_terms_by_ωB97M-V_kJ_per_mol": -42.2, "centre": "Si2", "centre's_charge": 1.79, "centre's_neighbours": [{"atoms": "Si2–N5", "group": "NH(Si)(Si), which leaves", "length_ang": 2.032, "bond_order": 0.4, "charge": -1.09, "hydrogen_bonds_accepted": 0}, {"atoms": "Si2–N1", "group": "NH₃", "length_ang": 1.855, "bond_order": 0.57, "charge": -0.88, "hydrogen_bonds_accepted": 0, "angle_from_the_leaving_atom": 90}, {"atoms": "Si2–N3", "group": "NH₃", "length_ang": 1.968, "bond_order": 0.44, "charge": -0.75, "hydrogen_bonds_accepted": 0, "angle_from_the_leaving_atom": 177}, {"atoms": "Si2–F4", "group": "F", "length_ang": 1.72, "bond_order": 0.49, "charge": -0.63, "hydrogen_bonds_accepted": 0, "angle_from_the_leaving_atom": 88}, {"atoms": "Si2–O9", "group": "OH", "length_ang": 1.739, "bond_order": 0.59, "charge": -0.9, "hydrogen_bonds_accepted": 1, "angle_from_the_leaving_atom": 91}, {"atoms": "Si2–O10", "group": "OH", "length_ang": 1.737, "bond_order": 0.59, "charge": -0.92, "hydrogen_bonds_accepted": 0, "angle_from_the_leaving_atom": 89}], "other_changing_bonds": [{"atoms": "N1–H12", "length_ang": 1.267, "bond_order": 0.46}, {"atoms": "O8–H12", "length_ang": 1.247, "bond_order": 0.41}]}, {"point": "intermediate 6", "what": "an adduct", "molecules": "Si₃H₁₄N₃O₂F + 2 H₂O", "free_energy_at_25_C_kJ_per_mol": {"ωB97M-V": 18.0, "PBE0-D3(BJ)": 25.2, "r²SCAN-D4": 13.1, "LC-ωPBE-D3(BJ)": 16.8, "ωB97M-V in C-PCM": 26.8}, "energy_without_thermal_terms_by_ωB97M-V_kJ_per_mol": -62.0, "centre": "Si2", "centre's_charge": 1.79, "centre's_neighbours": [{"atoms": "Si2–N5", "group": "NH(Si)(Si), which leaves", "length_ang": 2.089, "bond_order": 0.36, "charge": -1.08, "hydrogen_bonds_accepted": 0}, {"atoms": "Si2–N1", "group": "NH₃", "length_ang": 1.973, "bond_order": 0.43, "charge": -0.75, "hydrogen_bonds_accepted": 0, "angle_from_the_leaving_atom": 175}, {"atoms": "Si2–N3", "group": "NH₂", "length_ang": 1.812, "bond_order": 0.65, "charge": -0.99, "hydrogen_bonds_accepted": 1, "angle_from_the_leaving_atom": 90}, {"atoms": "Si2–F4", "group": "F", "length_ang": 1.728, "bond_order": 0.47, "charge": -0.63, "hydrogen_bonds_accepted": 0, "angle_from_the_leaving_atom": 87}, {"atoms": "Si2–O9", "group": "OH", "length_ang": 1.746, "bond_order": 0.59, "charge": -0.92, "hydrogen_bonds_accepted": 0, "angle_from_the_leaving_atom": 87}, {"atoms": "Si2–O10", "group": "OH", "length_ang": 1.734, "bond_order": 0.59, "charge": -0.9, "hydrogen_bonds_accepted": 1, "angle_from_the_leaving_atom": 92}]}, {"point": "saddle 7", "what": "Between the two ends of its descents, Si2–N5 breaks.", "unstable_mode_per_cm": "88i", "that_mode_mostly_changes": ["Si2–N5"], "free_energy_at_25_C_kJ_per_mol": {"ωB97M-V": 16.3, "PBE0-D3(BJ)": 23.2, "r²SCAN-D4": 11.6, "LC-ωPBE-D3(BJ)": 17.3, "ωB97M-V in C-PCM": 24.3}, "energy_without_thermal_terms_by_ωB97M-V_kJ_per_mol": -53.9, "note": "By ωB97M-V, with the thermal terms, it lies under a neighbouring minimum, and so is no barrier from that side.", "centre": "Si2", "centre's_charge": 1.81, "centre's_neighbours": [{"atoms": "Si2–N5", "group": "NH(Si)(Si), which leaves", "length_ang": 2.417, "bond_order": 0.2, "charge": -1.12, "hydrogen_bonds_accepted": 0}, {"atoms": "Si2–N1", "group": "NH₃", "length_ang": 1.925, "bond_order": 0.47, "charge": -0.76, "hydrogen_bonds_accepted": 0, "angle_from_the_leaving_atom": 172}, {"atoms": "Si2–N3", "group": "NH₂", "length_ang": 1.784, "bond_order": 0.68, "charge": -0.99, "hydrogen_bonds_accepted": 1, "angle_from_the_leaving_atom": 90}, {"atoms": "Si2–F4", "group": "F", "length_ang": 1.719, "bond_order": 0.5, "charge": -0.63, "hydrogen_bonds_accepted": 0, "angle_from_the_leaving_atom": 82}, {"atoms": "Si2–O9", "group": "OH", "length_ang": 1.737, "bond_order": 0.6, "charge": -0.89, "hydrogen_bonds_accepted": 1, "angle_from_the_leaving_atom": 85}, {"atoms": "Si2–O10", "group": "OH", "length_ang": 1.719, "bond_order": 0.63, "charge": -0.92, "hydrogen_bonds_accepted": 0, "angle_from_the_leaving_atom": 87}]}, {"point": "the products' complex", "molecules": "SiH₇N₂O₂F + Si₂H₇N + 2 H₂O", "free_energy_at_25_C_kJ_per_mol": {"ωB97M-V": -46.3, "PBE0-D3(BJ)": -43.5, "r²SCAN-D4": -54.7, "LC-ωPBE-D3(BJ)": -45.3, "ωB97M-V in C-PCM": -38.2}, "energy_without_thermal_terms_by_ωB97M-V_kJ_per_mol": -114.0, "centre": "Si2", "centre's_charge": 1.86, "centre's_neighbours": [{"atoms": "Si2–N5", "group": "NH(Si)(Si), which leaves", "length_ang": 3.97, "bond_order": 0, "charge": -1.18, "hydrogen_bonds_accepted": 1}, {"atoms": "Si2–N1", "group": "NH₃", "length_ang": 1.979, "bond_order": 0.41, "charge": -0.77, "hydrogen_bonds_accepted": 0}, {"atoms": "Si2–N3", "group": "NH₂", "length_ang": 1.742, "bond_order": 0.74, "charge": -1.02, "hydrogen_bonds_accepted": 1}, {"atoms": "Si2–F4", "group": "F", "length_ang": 1.709, "bond_order": 0.5, "charge": -0.64, "hydrogen_bonds_accepted": 0}, {"atoms": "Si2–O9", "group": "OH", "length_ang": 1.676, "bond_order": 0.71, "charge": -0.92, "hydrogen_bonds_accepted": 0}, {"atoms": "Si2–O10", "group": "OH", "length_ang": 1.672, "bond_order": 0.69, "charge": -0.9, "hydrogen_bonds_accepted": 1}]}], "another_path": {"mechanism": "associative: the centre takes a new group, and the bond breaks afterwards", "points": ["the reactants' complex", "saddle 1", "intermediate 1", "saddle 2", "intermediate 2", "saddle 3", "intermediate 3", "saddle 4", "intermediate 4", {"point": "saddle 8", "what": "Between the two ends of its descents, H24 moves from N1 to O11 and H29 moves from O11 to N5.", "unstable_mode_per_cm": "998i", "that_mode_mostly_changes": ["O11–H24", "N1–H24"], "free_energy_at_25_C_kJ_per_mol": {"ωB97M-V": 30.1, "PBE0-D3(BJ)": 28.3, "r²SCAN-D4": 15.5, "LC-ωPBE-D3(BJ)": 21.4, "ωB97M-V in C-PCM": 42.5}, "energy_without_thermal_terms_by_ωB97M-V_kJ_per_mol": -35.7, "centre": "Si2", "centre's_charge": 1.8, "centre's_neighbours": [{"atoms": "Si2–N5", "group": "NH(Si)(Si), which leaves", "length_ang": 2.022, "bond_order": 0.41, "charge": -1.11, "hydrogen_bonds_accepted": 0}, {"atoms": "Si2–N1", "group": "NH₃", "length_ang": 1.869, "bond_order": 0.56, "charge": -0.87, "hydrogen_bonds_accepted": 0, "angle_from_the_leaving_atom": 89}, {"atoms": "Si2–N3", "group": "NH₃", "length_ang": 1.971, "bond_order": 0.44, "charge": -0.75, "hydrogen_bonds_accepted": 0, "angle_from_the_leaving_atom": 178}, {"atoms": "Si2–F4", "group": "F", "length_ang": 1.711, "bond_order": 0.49, "charge": -0.65, "hydrogen_bonds_accepted": 0, "angle_from_the_leaving_atom": 89}, {"atoms": "Si2–O9", "group": "OH", "length_ang": 1.747, "bond_order": 0.58, "charge": -0.88, "hydrogen_bonds_accepted": 1, "angle_from_the_leaving_atom": 90}, {"atoms": "Si2–O10", "group": "OH", "length_ang": 1.725, "bond_order": 0.59, "charge": -0.92, "hydrogen_bonds_accepted": 0, "angle_from_the_leaving_atom": 91}], "other_changing_bonds": [{"atoms": "N1–H24", "length_ang": 1.26, "bond_order": 0.47}, {"atoms": "O11–H24", "length_ang": 1.255, "bond_order": 0.4}, {"atoms": "O11–H29", "length_ang": 1.764, "bond_order": 0.1}]}, "intermediate 6", "saddle 7", "the products' complex"]}, "net_reaction": {"about": "That bond's reaction with the neutral reagent, between separate molecules in the continuum with no explicit water, each at 1 mol/L but for water, which is pure. Against eight measured equilibria, ωB97M-V's net reactions are 28 kJ/mol (109%) too favourable for the four in which HF replaces a borate's OH, and 6 (47%) off on average for the rest.", "smiles": "N[Si](N)(F)N([SiH3])[SiH3] + O >> N[Si](N)(O)F + [SiH3]N[SiH3]", "free_energy_at_25_C_kJ_per_mol": {"ωB97M-V": -40.2, "PBE0-D3(BJ)": -36.4, "r²SCAN-D4": -42.7, "LC-ωPBE-D3(BJ)": -33.9, "CCSD(T)": -40.5, "ωB97M-V in C-PCM": -43.6}, "energy_without_thermal_terms_by_ωB97M-V_kJ_per_mol": -21.1}, "other_saddles_or_held_points": {"about": "These are the structures' own B3LYP-D4 energies, with no thermal terms, above the reactants' complex. None is on the paths above.", "list": [{"between": ["the products' complex", "intermediate 4"], "is_a_saddle": true, "energy_kJ_per_mol": 14.1, "changing_bonds_ang": ["Si–N 2.92"]}, {"between": ["the products' complex", "intermediate 5"], "is_a_saddle": true, "energy_kJ_per_mol": 14.7, "changing_bonds_ang": ["N–H 1.07", "Si–N 2.56"]}, {"between": ["intermediate 2", "an adduct"], "is_a_saddle": true, "energy_kJ_per_mol": 46.2, "changing_bonds_ang": ["N–H 1.50", "O–H 1.09", "O–H 1.32", "O–H 1.12"]}, {"between": ["the reactants' complex", "intermediate 2"], "is_a_saddle": true, "energy_kJ_per_mol": 53.7, "changing_bonds_ang": ["Si–O 1.84", "N–H 1.59", "O–H 1.49", "O–H 1.05", "O–H 1.29", "O–H 1.04", "O–H 1.14"]}]}, "starts_in_the_search": 10164, "series": ["Si–N(SiH₃)₂, with NH₂ or F on the centre, in which what changes is the number of F groups on the centre", "Si(NH₂)₂F–N(SiH₃)₂ with each etchant"], "structures_ang": {"the separate cluster": ["N -1.339 1.796 0.476", "Si -0.889 0.515 -0.531", "N -0.374 1.101 -2.033", "F -2.151 -0.463 -0.886", "N 0.255 -0.498 0.272", "Si 1.893 -0.564 -0.332", "Si -0.179 -1.486 1.644", "H -2.050 2.472 0.205", "H -1.213 1.762 1.484", "H -0.314 0.521 -2.866", "H 0.158 1.963 -2.122", "H 2.510 0.783 -0.389", "H 2.661 -1.410 0.616", "H 1.971 -1.177 -1.681", "H 0.676 -1.174 2.817", "H -0.023 -2.931 1.339", "H -1.594 -1.210 1.988"], "the reactants' complex": ["N 0.166 1.235 0.845", "Si -0.676 -0.245 1.009", "N -1.326 -0.638 -0.516", "F -1.812 0.085 2.130", "N 0.134 -1.615 1.662", "Si 1.529 -2.303 0.861", "Si -0.423 -2.375 3.137", "O 2.468 1.310 -1.213", "O -1.475 3.000 -0.659", "O -0.899 2.339 -3.255", "O 0.529 0.037 -2.685", "H 0.971 1.255 0.207", "H 0.418 1.711 1.712", "H -1.695 -1.578 -0.656", "H -1.927 0.044 -0.980", "H 1.899 -1.420 -0.267", "H 1.232 -3.661 0.342", "H 2.671 -2.406 1.803", "H -1.832 -2.820 3.022", "H -0.301 -1.470 4.305", "H 0.444 -3.561 3.354", "H 3.100 0.641 -0.911", "H 1.827 0.812 -1.780", "H -1.238 3.909 -0.424", "H -0.900 2.425 -0.087", "H -1.746 2.177 -3.696", "H -1.137 2.614 -2.333", "H 0.016 0.830 -2.972", "H -0.018 -0.332 -1.955"], "saddle 1": ["N -0.271 1.450 0.737", "Si -0.439 -0.271 0.659", "N -1.083 -0.966 -0.782", "F -1.784 -0.380 1.619", "N 0.690 -1.226 1.565", "Si 1.755 -2.414 0.864", "Si 0.699 -1.077 3.304", "O 1.435 -0.031 -0.892", "O -2.017 3.024 -0.812", "O -1.930 0.973 -2.671", "O 0.731 1.263 -3.165", "H 0.628 1.841 0.462", "H -0.532 1.841 1.643", "H -1.876 -1.587 -0.620", "H -0.433 -1.420 -1.419", "H 1.186 -2.986 -0.376", "H 1.910 -3.509 1.859", "H 3.113 -1.885 0.587", "H -0.215 -2.044 3.963", "H 0.294 0.295 3.691", "H 2.074 -1.336 3.801", "H 2.208 0.428 -0.529", "H 1.221 0.442 -1.740", "H -2.846 3.099 -0.316", "H -1.427 2.455 -0.244", "H -2.086 1.772 -2.116", "H -1.719 0.274 -1.998", "H 0.971 0.788 -3.975", "H -0.258 1.185 -3.098"], "intermediate 1": ["N -0.796 -1.430 -0.592", "Si 0.338 -0.508 0.348", "N -0.220 0.766 1.390", "F 0.402 -1.653 1.589", "N 2.036 -0.560 -0.067", "Si 2.971 0.863 -0.415", "Si 2.865 -2.087 0.047", "O -3.392 -0.316 -0.325", "O -2.884 0.540 2.266", "O -2.277 1.956 -1.293", "O 0.142 0.946 -1.164", "H -0.774 -1.336 -1.606", "H -0.854 -2.418 -0.348", "H 0.161 0.709 2.334", "H -0.129 1.726 1.063", "H 2.490 2.032 0.358", "H 2.981 1.220 -1.857", "H 4.379 0.591 -0.021", "H 1.966 -3.196 -0.353", "H 3.389 -2.372 1.408", "H 4.026 -2.065 -0.881", "H -3.403 -0.033 0.618", "H -2.515 -0.780 -0.405", "H -1.942 0.647 1.952", "H -3.188 1.440 2.457", "H -2.576 2.149 -2.195", "H -2.801 1.160 -1.001", "H -0.772 1.369 -1.252", "H 0.377 0.638 -2.053"], "saddle 2": ["N -0.128 1.597 0.719", "Si -0.156 -0.148 0.485", "N -1.185 -0.892 -0.740", "F -1.486 -0.221 1.624", "N 0.832 -1.191 1.523", "Si 2.050 -2.206 0.826", "Si 0.460 -1.272 3.215", "O 1.153 -0.035 -0.786", "O -1.898 3.016 -0.884", "O -1.792 0.969 -2.620", "O 0.608 0.952 -3.011", "H 0.734 2.083 0.478", "H -0.447 1.920 1.631", "H -1.991 -1.391 -0.368", "H -0.702 -1.505 -1.398", "H 1.571 -2.913 -0.389", "H 2.411 -3.249 1.824", "H 3.309 -1.494 0.479", "H -0.693 -2.148 3.554", "H 0.215 0.071 3.795", "H 1.641 -1.840 3.922", "H 1.957 0.409 -0.480", "H 0.890 0.510 -2.082", "H -2.732 3.098 -0.399", "H -1.286 2.500 -0.274", "H -1.948 1.796 -2.086", "H -1.715 0.249 -1.901", "H 0.846 0.332 -3.721", "H -0.521 1.004 -2.936"], "intermediate 2": ["N 1.048 1.077 -0.436", "Si -0.215 -0.088 -0.210", "N 1.208 -1.439 0.188", "F -1.402 1.164 -0.339", "N -0.786 -1.024 -1.581", "Si -0.137 -0.651 -3.146", "Si -2.009 -2.227 -1.319", "O -1.220 3.170 1.652", "O -0.848 -0.579 1.266", "O 0.906 -0.176 3.478", "O 1.430 2.249 2.134", "H 1.987 0.787 -0.700", "H 0.804 1.946 -0.906", "H 1.776 -1.190 1.006", "H 1.856 -1.579 -0.593", "H 1.336 -0.859 -3.179", "H -0.763 -1.535 -4.157", "H -0.388 0.764 -3.526", "H -1.524 -3.299 -0.409", "H -2.374 -2.840 -2.618", "H -3.230 -1.646 -0.704", "H 2.216 2.816 2.151", "H -0.299 2.971 1.922", "H 1.403 1.850 1.225", "H 1.208 0.697 3.149", "H -1.647 -0.098 1.530", "H 0.252 -0.440 2.800", "H 0.799 -2.355 0.392", "H -1.384 2.535 0.929"], "saddle 3": ["N 0.523 -1.282 0.024", "Si -0.133 0.435 0.236", "N -1.123 2.106 0.710", "F -0.335 0.103 1.852", "N 1.333 1.343 -0.086", "Si 2.456 1.641 1.205", "Si 1.616 1.855 -1.723", "O -1.281 -3.031 0.103", "O -1.216 0.328 -1.004", "O -2.492 -1.958 2.263", "O -1.787 -2.006 -2.283", "H 1.243 -1.500 0.716", "H -0.366 -2.206 0.099", "H -1.179 2.749 -0.085", "H -0.688 2.621 1.480", "H 2.892 0.369 1.838", "H 3.642 2.349 0.670", "H 1.837 2.473 2.271", "H 2.949 2.497 -1.804", "H 0.587 2.828 -2.175", "H 1.578 0.700 -2.657", "H -1.127 -2.323 -2.917", "H -0.888 -3.910 0.211", "H 0.972 -1.402 -0.888", "H -2.073 -2.413 1.481", "H -1.322 -0.514 -1.516", "H -1.893 -1.216 2.438", "H -2.089 1.913 0.994", "H -1.637 -2.548 -1.452"], "intermediate 3": ["N 0.917 -1.429 0.428", "Si 1.388 0.350 -0.128", "N 2.228 2.051 -0.658", "F 2.702 0.195 0.854", "N 0.018 1.125 0.614", "Si 0.009 1.431 2.328", "Si -1.291 1.633 -0.423", "O -1.473 -2.395 -0.547", "O 1.308 -0.002 -1.723", "O -2.640 -1.196 1.487", "O -0.115 -2.016 -2.672", "H 0.880 -1.505 1.450", "H -0.020 -1.781 0.069", "H 3.129 1.902 -1.126", "H 2.414 2.663 0.143", "H 0.994 2.483 2.696", "H -1.340 1.872 2.745", "H 0.383 0.198 3.066", "H -2.357 2.228 0.413", "H -1.840 0.501 -1.203", "H -0.819 2.656 -1.394", "H -0.694 -1.672 -3.368", "H -1.511 -3.346 -0.370", "H 1.618 -2.113 0.127", "H -2.217 -1.668 0.698", "H 0.799 -0.796 -2.070", "H -3.389 -1.755 1.737", "H 1.649 2.587 -1.311", "H -0.730 -2.203 -1.860"], "saddle 4": ["N 0.694 -1.375 0.169", "Si -0.050 0.372 0.370", "N -1.256 1.786 0.886", "F 0.157 0.145 2.010", "N 1.337 1.346 -0.054", "Si 2.492 1.779 1.171", "Si 1.494 1.833 -1.717", "O -1.429 -3.091 0.057", "O -0.971 0.214 -1.002", "O -2.320 -1.025 1.347", "O -1.238 -2.153 -2.316", "H 1.398 -1.576 0.883", "H -0.042 -2.142 0.214", "H -1.488 2.396 0.096", "H -0.894 2.378 1.639", "H 3.108 0.579 1.793", "H 3.567 2.591 0.554", "H 1.866 2.579 2.255", "H 2.758 2.596 -1.865", "H 0.375 2.707 -2.151", "H 1.548 0.666 -2.633", "H -2.097 -2.153 -2.762", "H -1.461 -4.019 0.325", "H 1.159 -1.481 -0.738", "H -2.050 -1.902 0.915", "H -1.013 -0.632 -1.517", "H -2.125 -1.141 2.288", "H -2.138 1.378 1.216", "H -1.381 -2.654 -1.434"], "intermediate 4": ["N 1.034 -1.283 0.386", "Si -0.252 0.200 0.513", "N -1.494 1.719 0.743", "F 0.398 0.568 2.071", "N 0.976 1.322 -0.264", "Si 2.159 2.087 0.728", "Si 0.872 1.615 -1.961", "O -1.804 -3.407 0.481", "O -0.923 -0.201 -1.038", "O -1.421 -0.864 1.294", "O -0.655 -2.796 -2.031", "H 1.836 -1.136 1.005", "H 0.624 -2.186 0.637", "H -1.655 2.218 -0.136", "H -1.123 2.406 1.406", "H 3.076 2.889 -0.129", "H 1.593 3.037 1.725", "H 3.022 1.127 1.469", "H 1.928 2.601 -2.332", "H -0.415 2.225 -2.395", "H 1.123 0.419 -2.811", "H -0.652 -1.837 -1.812", "H -1.028 -3.184 -1.210", "H 1.408 -1.380 -0.561", "H -1.295 -3.968 1.084", "H -1.884 -0.309 -1.032", "H -1.370 -0.835 2.259", "H -2.411 1.430 1.096", "H -1.668 -2.478 0.814"], "saddle 5": ["N 1.103 -1.317 0.884", "Si 0.971 -0.040 -0.627", "N 2.573 -0.891 -1.401", "F 2.081 0.920 0.291", "N -0.494 0.844 0.314", "Si 0.031 1.992 1.578", "Si -1.719 1.549 -0.773", "O -2.261 -2.355 -0.364", "O 0.959 1.106 -1.916", "O 0.010 -1.150 -1.481", "O -1.583 -0.991 1.720", "H 0.224 -1.342 1.433", "H 1.861 -1.092 1.533", "H 2.898 -1.751 -0.947", "H 3.369 -0.248 -1.405", "H -1.217 2.527 2.185", "H 0.785 1.284 2.630", "H 0.778 3.136 1.019", "H -1.966 0.717 -1.961", "H -1.322 2.924 -1.154", "H -2.977 1.638 0.013", "H -2.216 -0.630 2.356", "H -3.047 -1.964 -0.773", "H 1.258 -2.275 0.558", "H 1.466 1.905 -1.719", "H -2.120 -1.837 0.498", "H -0.775 -1.562 -1.061", "H 2.384 -1.137 -2.376", "H -1.057 0.039 0.946"], "intermediate 5": ["N 0.915 -1.832 2.194", "Si 0.573 -0.699 0.612", "N -0.645 0.309 1.737", "F 1.839 0.294 1.215", "N 0.288 0.637 -0.810", "Si 1.359 2.071 -0.695", "Si 0.259 -0.052 -2.462", "O -3.190 -0.598 -0.784", "O 1.647 -1.621 -0.366", "O -0.783 -1.661 0.171", "O -2.028 1.704 -0.199", "H 0.094 -2.379 2.471", "H 1.225 -1.309 3.019", "H -1.294 -0.303 2.241", "H -1.239 0.967 1.175", "H 0.984 2.946 -1.837", "H 1.092 2.799 0.560", "H 2.778 1.699 -0.856", "H -0.334 -1.398 -2.504", "H 1.638 -0.058 -3.000", "H -0.564 0.867 -3.286", "H -2.108 2.618 -0.505", "H -2.895 0.346 -0.642", "H 1.655 -2.507 1.984", "H 2.560 -1.306 -0.358", "H -2.404 -1.090 -0.463", "H -0.550 -2.399 -0.409", "H -0.154 0.868 2.440", "H -0.716 1.088 -0.644"], "saddle 6": ["N 0.165 1.497 1.002", "Si 0.006 0.814 -0.716", "N 0.451 2.545 -1.540", "F -0.128 0.133 -2.290", "N -0.505 -1.002 0.037", "Si -2.253 -1.080 0.467", "Si 0.060 -2.421 -0.903", "O 0.497 -0.384 2.626", "O 1.694 0.400 -0.652", "O -1.676 1.248 -0.728", "O 2.770 -1.173 1.361", "H 0.295 0.599 1.886", "H 0.999 2.080 1.102", "H 1.423 2.822 -1.375", "H -0.144 3.304 -1.195", "H -2.586 -0.077 1.492", "H -2.430 -2.427 1.079", "H -3.103 -1.037 -0.735", "H 0.180 -3.556 0.042", "H 1.361 -2.177 -1.546", "H -0.983 -2.730 -1.905", "H 2.476 -0.621 0.599", "H -0.201 -0.452 3.293", "H -0.631 2.084 1.260", "H 2.034 0.053 -1.488", "H 2.033 -1.035 1.999", "H -2.102 1.104 -1.583", "H 0.324 2.514 -2.556", "H -0.027 -1.027 0.969"], "intermediate 6": ["N 0.856 -1.838 2.245", "Si 0.517 -0.693 0.674", "N -0.634 0.362 1.592", "F 1.840 0.301 1.173", "N 0.349 0.568 -0.983", "Si 1.199 2.134 -0.763", "Si 0.737 -0.295 -2.512", "O -3.046 -0.477 -0.957", "O 1.614 -1.654 -0.286", "O -0.812 -1.669 0.136", "O -2.226 2.006 0.144", "H -0.012 -2.215 2.635", "H 1.324 -1.326 2.999", "H -1.372 -0.178 2.045", "H -1.630 1.447 0.753", "H 0.742 3.030 -1.856", "H 0.855 2.750 0.529", "H 2.648 1.907 -0.920", "H 0.065 -1.602 -2.587", "H 2.199 -0.366 -2.690", "H 0.190 0.561 -3.599", "H -2.824 2.487 0.735", "H -2.931 0.439 -0.627", "H 1.451 -2.639 2.014", "H 2.536 -1.382 -0.194", "H -2.266 -0.948 -0.577", "H -0.538 -2.408 -0.424", "H -0.177 0.907 2.324", "H -0.653 0.792 -1.025"], "saddle 7": ["N -1.080 -2.467 -0.498", "Si -0.256 -0.734 -0.336", "N 0.156 -0.796 1.399", "F -0.574 -0.449 -2.001", "N 0.666 1.497 -0.465", "Si 2.420 1.431 -0.287", "Si -0.010 2.375 -1.841", "O -0.657 -3.210 2.406", "O -1.750 0.058 0.062", "O 1.318 -1.298 -0.735", "O -1.595 2.340 1.519", "H -1.042 -2.990 0.390", "H -0.619 -3.045 -1.206", "H -0.312 -0.108 1.986", "H 1.152 -0.755 1.602", "H 2.797 0.627 0.892", "H 3.012 0.906 -1.534", "H 2.949 2.808 -0.081", "H 0.640 1.889 -3.076", "H 0.287 3.827 -1.706", "H -1.477 2.216 -1.893", "H -1.734 1.480 1.046", "H -1.466 2.094 2.446", "H -2.068 -2.402 -0.763", "H -2.297 0.262 -0.709", "H 0.135 -3.746 2.563", "H 1.475 -1.362 -1.686", "H -0.308 -2.309 2.109", "H 0.236 1.863 0.396"], "the products' complex": ["N -0.218 -2.328 -1.859", "Si -1.023 -1.493 -0.255", "N -2.019 -0.516 -1.298", "F -1.690 -0.791 1.154", "N 0.896 0.834 2.326", "Si -0.411 1.981 2.143", "Si 2.584 1.219 2.123", "O 1.877 0.541 -1.795", "O -1.456 -3.050 0.191", "O 0.528 -0.988 0.113", "O -0.616 1.726 -2.311", "H 0.516 -2.991 -1.595", "H -0.895 -2.852 -2.422", "H -2.297 -0.890 -2.205", "H -2.828 -0.079 -0.857", "H -1.538 1.567 3.007", "H -0.846 2.069 0.730", "H 0.040 3.339 2.551", "H 3.327 0.023 1.658", "H 3.216 1.702 3.379", "H 2.657 2.292 1.104", "H -0.870 1.766 -3.245", "H 1.081 1.046 -2.073", "H 0.221 -1.639 -2.477", "H 0.708 0.114 3.030", "H -1.932 -3.096 1.032", "H 0.596 -0.400 0.900", "H -1.120 0.948 -1.943", "H 1.513 -0.056 -1.106"], "saddle 8": ["N -0.931 -1.703 1.052", "Si -0.014 -0.077 0.947", "N 0.505 -0.222 2.842", "F -1.463 0.682 1.446", "N -0.625 0.098 -0.972", "Si -0.946 1.775 -1.512", "Si 0.428 -0.824 -2.100", "O 3.066 2.067 -0.509", "O 0.784 1.471 0.825", "O 1.412 -0.912 0.449", "O -2.770 -1.642 -0.651", "H -1.389 -1.826 1.957", "H -0.316 -2.510 0.929", "H -0.251 0.037 3.484", "H 1.294 0.396 3.051", "H -1.515 2.606 -0.438", "H 0.310 2.347 -2.039", "H -1.929 1.682 -2.620", "H 1.777 -0.235 -2.168", "H -0.197 -0.657 -3.441", "H 0.411 -2.259 -1.766", "H -2.690 -2.386 -1.265", "H 2.920 1.715 -1.399", "H -1.866 -1.765 0.210", "H 0.323 2.204 1.254", "H 2.218 1.881 -0.032", "H 2.194 -0.351 0.365", "H 0.801 -1.169 3.096", "H -1.544 -0.423 -0.998"]}, "run_times": ["search by a learned potential (OrbMol-v2) plus a model of solvation (29 atoms): 1,089 s on 32 vCPUs (AMD EPYC).", "convergence of saddles, with the descents to their ends, by B3LYP-D4 in C-PCM water, in PySCF, 13 runs (29 atoms): 482 to 1,291 s each on 8 vCPUs (AMD EPYC, Intel Xeon).", "relaxation of the lowest candidates by B3LYP-D4 in C-PCM water, in PySCF, 12 runs (17 to 29 atoms): 45 to 1,150 s each on 8 vCPUs (AMD EPYC, Intel Xeon).", "vibrations by B3LYP-D4 in C-PCM water, in PySCF, 16 runs (29 atoms): 477 to 785 s each on 32 vCPUs (AMD EPYC, Intel Xeon).", "search by a learned potential (OrbMol-v2) plus a model of solvation, 2 runs (12 to 17 atoms): 186 to 287 s each on 16 vCPUs (AMD EPYC).", "vibrations by B3LYP-D4 in C-PCM water, in PySCF (17 atoms): 257 s on 16 vCPUs (AMD EPYC).", "relaxation of the lowest candidates by B3LYP-D4 in C-PCM water, in PySCF, 4 runs (3 to 12 atoms): 17 to 133 s each on 4 vCPUs (AMD EPYC).", "vibrations by B3LYP-D4 in C-PCM water, in PySCF, 4 runs (3 to 12 atoms): 7 to 235 s each on 4 vCPUs (AMD EPYC, Intel Xeon).", "search by a learned potential (OrbMol-v2) plus a model of solvation, 3 runs (3 to 10 atoms): 10 to 133 s each on 4 vCPUs (AMD EPYC).", "def2-TZVPD single points in PySCF, in four functionals in SMD water, and in ωB97M-V also in C-PCM and a vacuum, 21 runs (3 to 29 atoms): 18 to 1,479 s each on 4 vCPUs (AMD EPYC, Intel Xeon)."]}